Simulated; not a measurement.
{"formula": "RbTlCuCl4", "space_group": "P2_1/m", "property": "magnetic ground state among collinear orders", "method": {"name": "r²SCAN+U+rVV10 (U = 3 eV on Cu)", "program": "dft", "known_error": "It can choose the wrong order, or give one to a crystal that really has none, and on three antiferromagnets of divalent Cu in our tests, r²SCAN with a U made the strongest coupling 1.3 to 1.9 times the measured one. Its competing phases and elements may have used any of our builds. Put on one zero, their energies agreed within 0.13 meV per atom in nine of ten, but about one magnetic run in fifty ended in another state."}, "notes": ["The moments are spins alone, and a site's is that within a sphere whose radius is about 0.4 of its atom's shortest bond.", "A label such as Cl1 counts that element's sites, in the structure's order.", "The values with spin–orbit coupling rest on a further run, with no atom moved and the spins started along c. All the others leave it out.", "In our tests on five chlorides and bromides, the gap in r²SCAN with a U was up to 1.5 eV too narrow.", "Where Cu is beyond divalent, the gap and the moments can be false: r²SCAN with a U gave both to LaCuO₃, whose films are paramagnetic metals (Wang et al., arXiv:2504.07369, 2025)."], "caution": "Some of these results are doubtful; see the notes after them.", "values": {"magnetic_order": "antiferromagnetic", "kind_of_order_is_decided_in_this_method": false, "net_moment_μB_per_formula_unit": 0.0, "site_moments_μB": {"Cu": [0.59, -0.59], "Cl1": [0.07, -0.07], "Cl2": [0.06, -0.06], "Cl3": [0.07, -0.07]}, "with_spin_orbit": {"sizes_of_spin_moments_μB": {"Cu": 0.58}}, "without_it_on_the_same_k_points": {"sizes_of_spin_moments_μB": {"Cu": 0.59}}, "list_of_orders": [{"order": "the ground state's order (spins opposed in all of the Cu–Cu pairs at 5.52 Å, all at 6.16 Å and all at 6.53 Å)", "energy_meV_per_magnetic_atom": -0.8}, {"order": "spins opposed in half of the Cu–Cu pairs at 5.52 Å, half at 6.16 Å and all at 6.53 Å", "energy_meV_per_magnetic_atom": -0.7}, {"order": "spins opposed in half of the Cu–Cu pairs at 5.52 Å, half at 6.16 Å and none at 6.53 Å", "energy_meV_per_magnetic_atom": -0.6}, {"order": "spins opposed in none of the Cu–Cu pairs at 5.52 Å, none at 6.16 Å and all at 6.53 Å", "energy_meV_per_magnetic_atom": -0.5}, {"order": "parallel spins", "energy_meV_per_magnetic_atom": 0}]}, "structure": {"cell": {"a": 6.526, "b": 7.138, "c": 9.162, "beta": 111.6}, "sites": [["Rb", "2e", 0.2026, 0.25, 0.0496], ["Tl", "2e", 0.2819, 0.25, 0.5732], ["Cu", "2e", 0.7783, 0.25, 0.2105], ["Cl", "2e", 0.619, 0.25, 0.385], ["Cl", "2e", 0.6532, 0.25, 0.9482], ["Cl", "4f", 0.0096, 0.0103, 0.7265]], "relaxed_in": "r²SCAN+U+rVV10 (U = 3 eV on Cu)", "starting_structure": "a calculated one from the Alexandria database"}, "ground_state": {"method": "r²SCAN+U+rVV10", "program": "dft", "energy_above_hull_meV_per_atom": 54}, "notes_on_the_results": {"notes": ["By their coarse meshes of k-points, the list's energies can be several meV off.", "The lowest orders that were compared lie within 1 meV per magnetic atom of each other, so in this method the crystal would order only below about 10 K, if at all, unless other pairs of spins couple more strongly.", "The magnetic order is undecided, since the lowest states are too close to rank with confidence. One of them has a net moment of 1.0 μB per formula unit, and the values are for another. Spins are opposed in all of the Cu–Cu pairs at 5.52 Å and in all at 6.16 Å. The spins form alternating (101) layers, 4.3 Å apart.", "This is the lowest state found from 16 collinear starts. The list's distances and energies, per Cu, are from rougher runs with fewer k-points, on the structure relaxed from parallel spins. With the full k-points, and relaxed only where that promised a gain, this state lies 0.8 meV per Cu below parallel spins. Relaxing this order promised next to no gain, so its structure is the one to which the parallel start relaxed. The gap depends on the order: in r²SCAN+U+rVV10 and on the same k-points, another state, with a net moment of 1.0 μB per formula unit, has a gap that is 0.11 eV narrower. The list leaves out further states, from −0.5 up.", "The electrons with a U may settle in several states, and this is the lowest that a search found in this cell."]}}